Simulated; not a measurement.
{"material": "amorphous SiO₂/largely crystalline HfO₂ with an oxide layer of 75% Sn and 25% Al", "family": "dipole layers between amorphous silica and largely crystalline hafnia", "design": {"dopant": "Sn", "codopant": "Al", "share": 25}, "added_cations_1e14_per_cm2": {"Al": 1.81, "Sn": 5.44}, "method": "Learned potentials made this structure. NEP89 quenched the two films, and PET-MAD relaxed them, and then, with every mass set to 25 u, melted the middle of the stack at 5000 K, held it at 3200 K for 4.5 ps, cooled it to 1400 K in 9 ps and then to 100 K, and relaxed it. r²SCAN at 500 eV (PAW, Γ point, dipole correction) then relaxed it for up to 12 steps, towards 0.12 eV/Å. Atoms tagged 0 stayed where the potentials put them, and those tagged 2 moved as one body. The undoped stacks' and crystalline oxides' values were calculated beforehand in the DFT code, with the same PAW files. A threshold shift is the vacuum step of a blank, which is the same stack with a layer of HfO₂, less this stack's.", "check_against_measurements": "This method missed its check: for six elements, differences between mean shifts were 0.32 V off, where 0.25 was allowed and predicting no change gives 0.44. That supports a large change's direction, and not its size. The other quantities are unchecked. Measured with Al alone, in other stacks: +40 mV for each 10¹⁴/cm² (Suarez-Segovia et al., IEEE Electron Device Letters), and +0.12 V for 0.56 nm of its oxide (Zheng et al., IEEE Transactions on Electron Devices, 2022). No measured shift was compared for Sn.", "limits": "There is no silicon channel, gate metal or fixed charge, and the layer was put at the interface by hand. The potentials have no explicit long-range electrostatics. PET-MAD's energies favour large dipoles more than r²SCAN's do, so it probably exaggerates differences between layers. The slab's free faces can set its gap. The melt's height is fixed by an assumed volume for each oxide, which the added thickness mostly repeats.", "note": "This is one small glass. Its step scatters from glass to glass by 0.6 to 1.2 V, depending on the layer, so only the mean of many is a prediction. A state's shares are as the DFT code divides it among the atoms, and another division would give other shares.", "zero_of_the_shifts": "The blank only adds HfO₂ to HfO₂, which should shift nothing, yet its vacuum step lies 0.26 ± 0.05 V from that of the stack with no layer, for an unknown cause. So the zero of these shifts is unsure by about that much, and those from the blank were mostly more negative than the measured ones.", "threshold_shift_of_all_cells_V": {"mean": 0.015, "standard_error": 0.067, "cells": 117, "mean_from_the_stack_with_no_layer": 0.282}, "r2SCAN": {"vacuum_step_hafnia_less_silica_eV": -1.558, "slab_gap_eV": 2.399, "highest_filled_state_shares": {"O": 0.95, "Si": 0.0, "Hf": 0.05, "Sn": 0.0, "Al": 0.0}, "lowest_empty_state_shares": {"O": 0.58, "Si": 0.01, "Hf": 0.07, "Sn": 0.34, "Al": 0.0}, "threshold_shift_V": 0.329, "largest_force_left_eV_per_angstrom": 0.073, "dopants": {"Al": {"effective_coordination_number": 3.92, "oxygen_bond_angstrom": 1.752, "share_of_its_oxygens_on_Si": 0.12, "share_of_its_oxygens_on_Hf": 0.88}, "Sn": {"effective_coordination_number": 4.67, "oxygen_bond_angstrom": 2.016, "share_of_its_oxygens_on_Si": 0.18, "share_of_its_oxygens_on_Hf": 0.77}}, "Si_O_Si_bridges": 44, "oxygens_on_one_Si": 8, "O_O_bonds": 0}, "structure_from_the_learned_potentials": {"cell_angstrom": [10.5, 10.5, 29.0], "elements": "O Si O O Si Si O O O O O Si O Si O Si O O Si O O O O Si Si O Si O Si O Si O O O Si Si O O Si O O O Si O Si O Si Si Si O O O Si Si O O O Si O O O O O O O Si O O O O O O O O O Hf Hf O O O O O O O O Hf O O O O O O O Hf O O O O O O Hf Hf O O O O Hf O Hf Hf O O O Hf Hf O O O O Hf O O O Hf O Hf O O O Hf Hf Hf O Hf O Hf O Hf Hf Hf Hf O O Hf Sn O Al O O Sn O Sn O Sn Sn O O O O O Al Sn O O O O O", "tags": "10000011001001100010110110111100101010111001000100110000111000100000101021221112222212211222121221111221111112211112122111212222222222111122111111111111111111111111111", "positions_angstrom": [[8.534, 9.247, 9.516], [5.124, 1.172, 6.114], [5.323, 3.706, 8.452], [8.865, 1.651, 5.817], [7.66, 2.62, 6.336], [10.136, 1.412, 6.787], [7.908, 1.061, 12.2], [3.522, 0.374, 10.363], [8.237, 4.099, 6.083], [4.528, 6.225, 8.458], [9.572, 8.758, 12.109], [8.641, 9.618, 7.944], [7.549, 8.554, 5.092], [3.66, 1.138, 11.785], [3.152, 2.664, 11.654], [0.167, 6.698, 8.478], [8.772, 8.165, 7.242], [3.753, 8.69, 8.919], [2.728, 9.92, 9.325], [9.89, 0.076, 7.665], [9.196, 4.442, 9.915], [0.27, 6.15, 18.003], [0.75, 8.021, 7.682], [9.152, 8.557, 13.692], [0.561, 9.426, 11.557], [2.434, 0.303, 7.977], [7.446, 8.379, 10.391], [7.957, 6.886, 10.871], [2.31, 3.809, 10.88], [3.317, 4.393, 9.8], [5.025, 7.752, 8.502], [9.002, 6.321, 5.273], [6.324, 1.554, 10.071], [10.246, 2.674, 7.815], [9.425, 1.528, 11.836], [6.013, 2.256, 8.649], [0.153, 0.457, 11.977], [3.163, 4.462, 7.054], [10.066, 3.095, 9.441], [1.909, 5.025, 11.829], [6.716, 9.518, 11.3], [3.552, 1.296, 5.733], [1.809, 5.321, 6.752], [2.778, 0.445, 12.916], [9.44, 5.14, 6.302], [1.423, 5.681, 8.305], [2.34, 0.419, 6.368], [9.222, 5.843, 10.788], [8.935, 7.883, 5.633], [7.305, 10.165, 7.219], [1.291, 9.541, 10.072], [9.72, 5.527, 12.289], [4.047, 4.688, 8.446], [1.264, 8.144, 6.132], [5.156, 1.198, 7.752], [0.493, 4.634, 6.032], [6.239, 7.901, 9.473], [6.549, 0.641, 11.42], [9.35, 1.889, 10.245], [9.471, 5.82, 7.779], [0.996, 1.225, 5.962], [10.416, 8.448, 5.229], [7.571, 8.237, 13.821], [2.024, 6.709, 5.886], [6.22, 2.295, 5.624], [6.49, 9.203, 6.171], [7.465, 2.416, 7.94], [5.609, 8.139, 7.026], [10.352, 6.826, 10.051], [2.268, 9.375, 5.845], [1.052, 3.198, 10.062], [5.518, 10.246, 5.436], [4.475, 5.008, 23.858], [4.964, 5.874, 15.491], [6.959, 10.257, 22.09], [8.434, 3.257, 23.477], [7.971, 8.148, 18.129], [6.036, 3.239, 17.745], [4.182, 0.705, 15.613], [1.709, 3.254, 22.092], [4.477, 8.506, 23.855], [6.956, 3.258, 22.095], [9.681, 3.266, 21.89], [4.477, 1.507, 23.855], [3.369, 8.193, 17.756], [5.844, 5.008, 22.385], [4.434, 10.259, 21.898], [2.761, 5.614, 17.002], [5.16, 5.64, 18.443], [1.709, 6.754, 22.094], [2.035, 1.502, 23.905], [9.729, 1.509, 23.844], [2.258, 6.339, 14.311], [0.596, 5.004, 22.377], [0.26, 1.483, 20.221], [7.289, 8.508, 23.906], [2.034, 5.002, 23.907], [5.504, 8.558, 20.298], [9.648, 9.73, 14.717], [6.605, 4.854, 20.355], [1.357, 7.979, 18.481], [0.599, 8.503, 22.374], [4.43, 6.759, 21.899], [1.089, 7.774, 16.389], [8.328, 6.689, 19.275], [5.987, 1.654, 20.184], [1.046, 6.474, 12.801], [2.508, 6.604, 19.547], [5.343, 3.49, 19.674], [0.599, 1.503, 22.374], [7.29, 1.506, 23.905], [2.395, 9.196, 15.129], [7.963, 9.721, 19.513], [9.95, 10.26, 19.562], [3.167, 7.29, 15.694], [2.035, 8.505, 23.905], [8.137, 2.591, 15.428], [6.958, 6.757, 22.095], [1.712, 10.254, 22.088], [2.704, 1.581, 17.35], [0.297, 4.678, 20.132], [8.733, 3.611, 18.771], [9.728, 5.009, 23.851], [8.7, 5.063, 20.175], [9.729, 8.506, 23.846], [8.435, 6.755, 23.478], [4.429, 3.262, 21.9], [9.682, 6.758, 21.889], [7.287, 5.007, 23.908], [3.18, 3.253, 23.484], [8.435, 10.255, 23.475], [5.846, 1.506, 22.383], [9.685, 10.258, 21.889], [3.181, 10.253, 23.481], [0.488, 8.628, 20.164], [5.961, 10.312, 19.433], [7.302, 5.147, 14.111], [4.415, 7.246, 19.222], [3.181, 6.753, 23.484], [5.847, 8.507, 22.383], [1.772, 4.826, 18.674], [9.368, 1.265, 18.074], [9.77, 8.921, 17.721], [0.594, 9.786, 16.086], [6.656, 6.846, 14.893], [10.04, 7.25, 14.222], [2.846, 0.295, 14.579], [10.265, 4.642, 15.29], [3.491, 3.634, 18.998], [7.75, 2.195, 17.263], [1.34, 10.181, 18.043], [4.515, 4.518, 16.872], [1.513, 8.331, 12.283], [5.168, 9.864, 16.578], [10.111, 6.391, 16.088], [1.595, 1.028, 15.714], [5.219, 0.998, 12.275], [5.971, 8.527, 17.913], [4.281, 0.35, 18.269], [6.786, 0.385, 17.384], [10.23, 2.605, 18.971], [8.846, 3.936, 14.118], [8.12, 6.983, 16.39], [3.481, 2.998, 16.31], [5.105, 8.308, 15.277], [9.731, 2.767, 12.836], [1.179, 2.937, 18.027]]}, "structure_after_r2SCAN": {"cell_angstrom": [10.5, 10.5, 29.0], "elements": "O Si O O Si Si O O O O O Si O Si O Si O O Si O O O O Si Si O Si O Si O Si O O O Si Si O O Si O O O Si O Si O Si Si Si O O O Si Si O O O Si O O O O O O O Si O O O O O O O O O Hf Hf O O O O O O O O Hf O O O O O O O Hf O O O O O O Hf Hf O O O O Hf O Hf Hf O O O Hf Hf O O O O Hf O O O Hf O Hf O O O Hf Hf Hf O Hf O Hf O Hf Hf Hf Hf O O Hf Sn O Al O O Sn O Sn O Sn Sn O O O O O Al Sn O O O O O", "tags": "10000011001001100010110110111100101010111001000100110000111000100000101021221112222212211222121221111221111112211112122111212222222222111122111111111111111111111111111", "positions_angstrom": [[8.523, 9.243, 9.517], [5.124, 1.172, 6.114], [5.323, 3.706, 8.452], [8.865, 1.651, 5.817], [7.66, 2.62, 6.336], [10.136, 1.412, 6.787], [7.973, 1.047, 12.175], [3.545, 0.361, 10.377], [8.237, 4.099, 6.083], [4.528, 6.225, 8.458], [9.712, 8.761, 12.154], [8.641, 9.618, 7.944], [7.549, 8.554, 5.092], [3.706, 1.129, 11.793], [3.17, 2.642, 11.651], [0.167, 6.698, 8.478], [8.772, 8.165, 7.242], [3.753, 8.69, 8.919], [2.752, 9.926, 9.316], [9.89, 0.076, 7.665], [9.234, 4.446, 9.945], [0.597, 5.958, 17.922], [0.75, 8.021, 7.682], [9.386, 8.614, 13.757], [0.662, 9.426, 11.549], [2.434, 0.303, 7.977], [7.444, 8.371, 10.392], [8.0, 6.906, 10.908], [2.328, 3.781, 10.874], [3.326, 4.389, 9.803], [5.025, 7.752, 8.502], [9.002, 6.321, 5.273], [6.346, 1.545, 10.064], [10.246, 2.674, 7.815], [9.487, 1.509, 11.783], [6.013, 2.256, 8.649], [0.234, 0.464, 11.923], [3.163, 4.462, 7.054], [10.086, 3.093, 9.433], [1.932, 4.992, 11.83], [6.733, 9.511, 11.316], [3.552, 1.296, 5.733], [1.809, 5.321, 6.752], [2.875, 0.439, 12.964], [9.44, 5.14, 6.302], [1.423, 5.681, 8.305], [2.34, 0.419, 6.368], [9.263, 5.856, 10.807], [8.935, 7.883, 5.633], [7.305, 10.165, 7.219], [1.326, 9.519, 10.045], [9.788, 5.545, 12.309], [4.047, 4.688, 8.446], [1.264, 8.144, 6.132], [5.156, 1.198, 7.752], [0.493, 4.634, 6.032], [6.227, 7.869, 9.502], [6.596, 0.642, 11.413], [9.366, 1.869, 10.201], [9.471, 5.82, 7.779], [0.996, 1.225, 5.962], [10.416, 8.448, 5.229], [7.81, 8.334, 13.958], [2.024, 6.709, 5.886], [6.22, 2.295, 5.624], [6.49, 9.203, 6.171], [7.465, 2.416, 7.94], [5.609, 8.139, 7.026], [10.376, 6.837, 10.056], [2.268, 9.375, 5.845], [1.071, 3.177, 10.057], [5.518, 10.246, 5.436], [4.876, 4.885, 23.796], [5.275, 5.868, 15.542], [7.361, 10.134, 22.028], [8.836, 3.134, 23.415], [8.288, 7.964, 18.14], [6.387, 3.123, 17.686], [4.504, 0.627, 15.607], [2.111, 3.131, 22.029], [4.878, 8.383, 23.792], [7.358, 3.135, 22.033], [10.083, 3.143, 21.828], [4.879, 1.384, 23.793], [3.701, 8.087, 17.744], [6.246, 4.885, 22.323], [4.836, 10.136, 21.836], [3.082, 5.505, 16.949], [5.428, 5.458, 18.491], [2.111, 6.631, 22.032], [2.436, 1.379, 23.843], [10.131, 1.386, 23.781], [2.529, 6.367, 14.21], [0.997, 4.881, 22.314], [0.558, 1.353, 20.106], [7.69, 8.385, 23.844], [2.435, 4.879, 23.844], [5.897, 8.427, 20.236], [9.95, 9.764, 14.758], [6.985, 4.67, 20.283], [1.688, 7.822, 18.455], [1.0, 8.38, 22.312], [4.832, 6.636, 21.837], [1.405, 7.674, 16.372], [8.696, 6.493, 19.251], [6.384, 1.54, 20.132], [1.184, 6.487, 12.81], [2.858, 6.452, 19.503], [5.679, 3.348, 19.611], [1.001, 1.38, 22.312], [7.691, 1.383, 23.843], [2.687, 9.15, 15.153], [8.31, 9.603, 19.436], [10.316, 10.088, 19.516], [3.445, 7.217, 15.646], [2.436, 8.382, 23.843], [8.366, 2.742, 15.368], [7.36, 6.634, 22.033], [2.113, 10.132, 22.026], [3.168, 1.61, 17.308], [0.698, 4.631, 20.114], [9.124, 3.416, 18.701], [10.129, 4.886, 23.789], [9.098, 4.845, 20.122], [10.131, 8.382, 23.784], [8.837, 6.632, 23.416], [4.831, 3.139, 21.838], [10.084, 6.635, 21.827], [7.689, 4.884, 23.846], [3.581, 3.13, 23.422], [8.837, 10.132, 23.413], [6.248, 1.383, 22.321], [10.087, 10.135, 21.827], [3.583, 10.13, 23.419], [0.834, 8.469, 20.143], [6.323, 10.204, 19.386], [7.486, 5.202, 13.981], [4.75, 7.127, 19.201], [3.583, 6.63, 23.422], [6.249, 8.384, 22.321], [2.098, 4.691, 18.615], [9.727, 1.064, 17.83], [10.082, 8.695, 17.7], [0.903, 9.737, 16.138], [6.922, 6.844, 14.88], [10.262, 7.286, 14.249], [3.124, 0.25, 14.61], [10.567, 4.702, 15.051], [3.821, 3.358, 18.817], [8.068, 2.066, 17.128], [1.611, 9.987, 18.097], [4.858, 4.438, 16.826], [1.645, 8.338, 12.258], [5.447, 9.753, 16.569], [10.393, 6.336, 16.064], [1.928, 0.966, 15.796], [5.273, 1.02, 12.268], [6.3, 8.393, 17.851], [4.617, 0.256, 18.252], [7.086, 0.286, 17.317], [10.569, 2.356, 18.754], [9.057, 4.036, 13.965], [8.39, 6.829, 16.386], [3.862, 2.953, 16.137], [5.351, 8.266, 15.221], [9.833, 2.765, 12.732], [1.508, 2.84, 17.915]]}, "run_times": ["melt and quench of 2 cells with the learned potential PET-MAD, 64 runs (167 atoms): 3,048 to 6,376 s each on 4 vCPUs (AMD EPYC, Intel Xeon).", "r²SCAN relaxation, 128 runs (167 atoms): 121 to 1,069 s each on 16 vCPUs (AMD EPYC, Intel Xeon).", "HSE06 single point, 2 runs (167 atoms): 649 to 962 s each on 16 vCPUs (Intel Xeon)."]}